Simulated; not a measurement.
{"property": "adsorption energy", "adsorbate": "Mo(NMe2)4", "adsorbate_name": "tetrakis(dimethylamido)molybdenum", "adsorbate_formula": "C8H24MoN4", "surface": "Mo(110), with half a layer of O in threefold hollows (2×1)", "series": ["Adsorption of compounds of Mo on Mo(110), with half a layer of O in threefold hollows (2×1), changing the ligands", "Adsorption of the compounds M(NMe2)4 on Mo(110), with half a layer of O in threefold hollows (2×1), changing the central atom M", "Adsorption of Mo(NMe2)4 on metals with adsorbed O, changing the metal, with its usual cover of O", "Adsorption of Mo(NMe2)4 on the metals, nitrides and oxides that meet in selective deposition, changing the surface"], "definition": "The energy of the slab with one adsorbate, less those of the relaxed clean slab and the free adsorbate, so that a negative one means binding. It has no zero-point, thermal or spin–orbit term.", "method": "Plane-wave PAW DFT, with a dipole correction and Gaussian smearing of 0.2 eV, extrapolated to none. r²SCAN+rVV10 relaxed the slabs at a cutoff of 570 eV with a Γ-centred 3×3 mesh. rev-vdW-DF2 and vdW-DF2 each relaxed the lowest structure and its references again, with no search of its own (so a looser form may be lower in it) and with the slab scaled to its own lattice, at 510 eV (570 for vdW-DF2). The free adsorbate is in a box, at Γ with 0.01 eV of smearing, relaxed from a conformer that the learned potential OrbMol chose. The DFT code's cutoffs are the middle of a smooth edge, and its single points have its search for lower electronic states. Its runs with the adsorbate are spin-polarised, with a free moment.", "slab": "The slab was cut from the bulk crystal, with 4 atomic layers. The lowest 2 are held at the bulk's places. Its cell has 64 Mo and 8 O, and one adsorbate on one side, which is 0.89 per nm².", "search": "The learned potential PET-MAD with D3 and another learned potential proposed poses from 240 starts and 48 further moves. DFT took a few steps in 10 trials, and went on to relax 3. The search was for the whole molecule, and didn't look for its reactions, whose products may lie much lower. Starts were put in contact, so a barrier may lie between the gas and a structure here.", "known_errors": "This sort of face wasn't checked against measurements. On others r²SCAN+rVV10 mostly bound small adsorbates too strongly, with mean errors of 23% for atoms, radicals and CO on bare metals, 31% for other molecules there and 41% on bare conducting compounds. Against the RPA on its own structures, on Cu, Ru, Mo and TiN, r²SCAN+rVV10 bound molecules more strongly by 0.42 eV on average (44%, in 38 cases), and atoms and radicals by 0.45 eV (12%, in 17). rev-vdW-DF2 did so by 21% and 13%. In 70 random cases, two searches that were at least as thorough as this one differed by over 0.05 eV in five (by up to 1.2 eV, or about 50%), and in a sixth only one of them found a minimum with the molecule whole. So a lower structure is missed in a few per cent or more. In 25 cases, 1.3 to 2 times the area moved the energy by 0.02 eV on average (1%), and 0.19 at most. On ten metallic faces two more held layers moved CO's and O's energies by 0.06 eV on average (2%), and by 0.13 at most.", "notes": ["The pattern of O is borrowed from W(110)."], "adsorption_energy_eV": {"r²SCAN+rVV10": -2.79, "rev-vdW-DF2": -2.26, "vdW-DF2": -1.73}, "agreement": "The 3 functionals agree on the sign. They span 1.06 eV, or 38% of r²SCAN+rVV10's value.", "log10_of_the_desorption_rate_per_s": {"about": "Only an estimate, which takes the binding energy for the barrier. Its prefactor of 1e16 per second is assumed, and could be off by two or three powers of ten. Each 0.1 eV of error in the energy is about another, and r²SCAN+rVV10 mostly binds too strongly, so the true rate is probably higher, and may lie outside the range. A reaction may come first.", "150 °C": {"r²SCAN+rVV10": -17, "range_over_the_functionals": [-17, -5]}, "300 °C": {"r²SCAN+rVV10": -9, "range_over_the_functionals": [-9, 1]}}, "in_r²SCAN+rVV10": {"geometry": {"about": "A bond here is a distance within 0.4 Å of the sum of two covalent radii, or 0.3 Å with H.", "binding": "Its Mo is bonded to 2 O of the surface; 2 of its N are each bonded to 1 Mo of the surface.", "bonds_to_the_surface": {"adsorbate Mo (which had bonds to 4 N) to surface O (which had bonds to 3 Mo)": {"ang": [2.14, 2.17], "bond_index_ICOBI": [0.36, 0.35]}, "adsorbate N (which had bonds to 2 C and 1 Mo) to surface Mo (which had 1 O among its neighbours)": {"ang": [2.34], "bond_index_ICOBI": [0.37]}, "adsorbate N (which had bonds to 2 C and 1 Mo) to surface Mo (which had 2 O among its neighbours)": {"ang": [2.48], "bond_index_ICOBI": [0.25]}}, "height_of_its_lowest_N_over_the_outermost_O_ang": 1.2, "its_most_changed_bonds_free_and_adsorbed_ang": {"Mo–N": [[1.94, 2.176], [1.94, 2.172], [1.94, 1.992], [1.94, 1.945]], "C–N": [[1.453, 1.476], [1.453, 1.474], [1.453, 1.474], [1.453, 1.47]]}, "largest_move_in_the_slab_but_for_H_ang": {"Mo": 0.27}, "shortest_distance_to_its_periodic_images_ang": 3.19}, "parts_of_the_energy_eV": {"straining_the_slab": 0.74, "straining_the_adsorbate": 2.45, "between_its_periodic_images_without_the_slab": -0.03, "joining_the_two_in_those_shapes": -5.95}, "rVV10's_term_within_the_whole_eV": -1.37, "bader_charges_e": {"net_on_the_adsorbate's_atoms": 0.54, "at_its_closest_bonds_before_and_after": {"adsorbate Mo (which had bonds to 4 N)": [1.87, 2.16], "surface O (which had bonds to 3 Mo)": [-1.09, -1.2], "surface Mo (which had 1 O among its neighbours)": [0.37, 0.5], "adsorbate N (which had bonds to 2 C and 1 Mo)": [-1.13, -1.16]}}, "dipole_of_the_free_adsorbate_debye": 0.0, "work_function_clean_and_covered_eV": [5.17, 3.02], "d_band_centre_of_the_clean_site_from_the_fermi_level_eV": {"Mo": -0.37}, "moments_muB": {"free_adsorbate": 0.0, "clean_slab": 0.0, "slab_with_the_adsorbate": 1.37, "of_which_on_the_adsorbate_by_hirshfeld": 1.27}, "other_relaxed_structures": [{"binding": "Its Mo is bonded to 2 O of the surface; 2 of its N are each bonded to 1 Mo of the surface.", "closest_bonds": ["adsorbate Mo (which had bonds to 4 N) to surface O (which had bonds to 3 Mo), 2.15 Å", "adsorbate Mo (which had bonds to 4 N) to surface O (which had bonds to 3 Mo), 2.21 Å"], "spin": "Unlike the main structure, this one was calculated without spin, and wasn't tested for a magnetic state.", "energy_from_the_same_zero_eV": -2.63}], "structure": {"about": "In Å, from the slab's nearest atom, with z along the outward normal.", "cell_ang": [[10.891, 0.0, 0.0], [-3.63, 10.268, 0.0], [0.0, 0.0, 32.0]], "adsorbate": ["Mo 5.04 1.34 1.82", "C 7.54 3.13 1.74", "N 7.09 1.82 1.26", "C 7.97 0.80 1.87", "H 8.57 3.33 1.44", "H 7.50 3.18 2.83", "H 6.90 3.92 1.34", "H 7.88 0.83 2.97", "H 9.02 0.99 1.62", "H 7.71 -0.20 1.53", "C 4.59 4.13 2.98", "N 5.02 2.76 3.22", "C 5.69 2.68 4.50", "H 4.22 4.27 1.98", "H 5.43 4.82 3.14", "H 3.81 4.41 3.70", "H 4.97 2.81 5.33", "H 6.20 1.73 4.63", "H 6.43 3.49 4.61", "C 5.52 -1.45 2.84", "N 5.07 -0.10 3.13", "C 4.42 -0.08 4.44", "H 4.67 -2.15 2.85", "H 6.00 -1.52 1.87", "H 6.22 -1.78 3.62", "H 3.69 -0.90 4.50", "H 3.92 0.86 4.62", "H 5.16 -0.26 5.23", "C 2.13 2.34 1.97", "N 2.92 1.25 1.37", "C 2.35 -0.01 1.88", "H 2.24 2.34 3.06", "H 1.07 2.22 1.73", "H 2.46 3.32 1.60", "H 2.91 -0.87 1.51", "H 1.31 -0.11 1.59", "H 2.38 -0.02 2.98"], "nearest_atoms_of_the_slab": ["O 0.00 0.00 0.00", "O 4.71 2.68 0.19", "O 6.41 -2.55 0.03", "O 5.44 0.00 0.16", "O 10.08 2.58 0.02", "O 3.70 5.16 0.01", "Mo 3.12 1.64 -0.93", "O 9.17 5.17 0.01", "Mo 6.10 1.71 -1.02", "Mo 7.72 4.38 -1.20", "Mo 1.45 -0.94 -1.12", "Mo 6.89 -0.91 -1.10", "Mo 8.62 1.75 -1.16", "O 0.95 -2.56 0.03", "Mo 4.05 -0.81 -1.19", "Mo 0.57 1.63 -1.12", "Mo 2.27 4.32 -1.19", "Mo 5.11 4.23 -1.12", "Mo 9.49 -0.82 -1.19", "Mo 10.57 4.21 -1.12", "Mo 4.98 -3.38 -1.16", "Mo 2.40 -3.48 -1.11", "Mo 6.80 6.89 -1.16"]}}, "as_the_other_functionals_relaxed_it": {"rev-vdW-DF2": {"lattice_longer_by_percent": 0.1, "bond_from_its_Mo_to_O_ang": 2.15}, "vdW-DF2": {"lattice_longer_by_percent": 2.7, "binding": "Its Mo is bonded to 2 O of the surface; 1 of its N is bonded to 1 Mo of the surface.", "bond_from_its_Mo_to_O_ang": 2.19}}, "orbital_levels_from_the_vacuum_eV": {"about": "An empty level within 1.2 eV of the vacuum is left out.", "r²SCAN+rVV10": {"free_adsorbate": {"highest_filled": -2.67}}}, "runs_below": "They are those on the slab with its adsorbate, and any that ran out of memory. The references' had like inputs, and are left out with their warnings. The first steps were stopped after six on purpose, which the DFT code can call a failure.", "run_times": ["run in the DFT code that needed more memory, 9 runs: 71 to 584 s each on 8 vCPUs (AMD EPYC).", "relaxations with a learned potential, and not DFT (109 atoms): 36 s on one shared H100.", "search for poses with the learned potential PET-MAD-S 1.6.0 and D3 (109 atoms): 1,879 s on 16 vCPUs (AMD EPYC).", "r²SCAN+rVV10 first steps from several poses in the DFT code, 3 runs (109 atoms): 766 to 1,351 s each on 16 vCPUs (AMD EPYC).", "r²SCAN+rVV10 relaxation, 4 runs (109 atoms): 431 to 3,727 s each on 16 vCPUs (AMD EPYC).", "r²SCAN+rVV10 single point, 2 runs (109 atoms): 1,051 to 1,584 s each on 32 vCPUs (AMD EPYC).", "r²SCAN+rVV10 single point (109 atoms): 627 s on 16 vCPUs (AMD EPYC).", "rev-vdW-DF2 relaxation (109 atoms): 903 s on 16 vCPUs (Intel Xeon).", "rev-vdW-DF2 single point (109 atoms): 577 s on 32 vCPUs (AMD EPYC).", "run in the DFT code that needed more memory: 344 s on 16 vCPUs (AMD EPYC).", "vdW-DF2 relaxation (109 atoms): 945 s on 32 vCPUs (AMD EPYC).", "vdW-DF2 single point (109 atoms): 546 s on 32 vCPUs (AMD EPYC)."]}